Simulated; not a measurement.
{"formula": "LaAlNpO6", "space_group": "P-31c", "property": "relaxed structure and formation energy", "method": {"name": "r²SCAN+U (U = 1 eV on Np)", "program": "dft", "known_error": "On 18 oxides and halides of Np and Pu in our tests, each left out of the fit of its elements' energies, it missed measured formation enthalpies by 0.04 eV per atom on average, but, partly against estimated enthalpies, it put some halides 0.05 to 0.27 too low."}, "notes": ["A learned potential took the relaxation's first steps, and DFT finished it. No distortion of lower symmetry was looked for, except any that an order of spins or orbitals brings, so the crystal may be unstable against one.", "The values with spin–orbit coupling rest on a further run, with no atom moved and the spins started along c. All the others leave it out.", "The hull is built from a list of measured and predicted phases of these elements, in the same method. Most of those were relaxed by a learned potential and then loosely by DFT, which in a few left the potential's cell as it was.", "The energies of the metals with a U, and of O₂, F₂ and Cl₂, each have a shift that is fitted to measured formation enthalpies.", "The formation energy is relative to double hcp La, fcc Al, Np's fitted energy and O₂'s fitted energy.", "Our list of phases has no other structure of this formula, so none was compared.", "The moments on neptunium are the spins alone, without the orbital moment, which opposes the spin and is usually as large or larger. The real moments on neptunium, and their order, may be quite different, or they may vanish.", "Neptunium has no stable isotope, so this crystal is radioactive.", "The formation energy isn't corrected for spin–orbit coupling.", "In our tests on NpO₂ and PuO₂, the gap in r²SCAN+U was 0.9 to 1.4 eV too narrow (against the measured gaps in McCleskey et al., J. Appl. Phys. 113, 013515, 2013).", "With spin–orbit coupling a gap in r²SCAN+U is usually too narrow, so it needn't be nearer the real one than the gap without.", "r²SCAN+U can choose the wrong magnetic order, or give one to a crystal that really has none."], "caution": "Some of these results are doubtful; see the notes after them.", "structure": {"cell": {"a": 5.255, "c": 10.439}, "sites": [["La", "2b", 0, 0, 0], ["Al", "2c", "1/3", "2/3", 0.25], ["Np", "2d", "2/3", "1/3", 0.25], ["O", "12i", 0.0197, 0.3754, 0.146]], "relaxed_in": "r²SCAN+U (U = 1 eV on Np)", "before_relaxation": {"source": "a calculated one from the Alexandria database", "space_group": "P-31c", "cell": {"a": 5.288, "c": 10.481}, "sites": [["La", "2b", 0, 0, 0], ["Al", "2c", "1/3", "2/3", 0.25], ["Np", "2d", "2/3", "1/3", 0.25], ["O", "12i", 0.0186, 0.3734, 0.1456]]}}, "values": {"formation_energy_eV_per_atom": -3.297, "energy_above_hull_meV_per_atom": 46, "band_gap_eV": 2.53, "gap_is_direct": false, "least_direct_gap_eV": 2.64, "density_g_per_cm3": 6.64, "volume_Å3_per_atom": 13.87, "magnetic_order": "ferromagnetic", "kind_of_order_is_decided_in_this_method": false, "net_moment_μB_per_formula_unit": 1.0, "band_gap_with_spin_orbit_eV": 2.38, "dimensions_of_bonding": 3, "is_polar": false, "nearest_neighbours_Å": {"Al–O": 1.93, "Np–O": 2.06, "La–O": 2.45}, "neighbours": {"La": "6 O at 2.45 Å [LaO₆ octahedron, angles 85 to 95°]", "Al": "6 O at 1.93 Å [AlO₆ octahedron, angles 84 to 93°]", "Np": "6 O at 2.06 Å [NpO₆ octahedron, angles 78 to 95°]", "O": "1 Al at 1.93 Å, 1 Np at 2.06 Å and 1 La at 2.45 Å"}, "shortest_distances_of_other_pairs_Å": {"Al–Np": 3.03}, "lowest_mixture_of_other_formulas": [{"formula": "La2Np2O9", "space_group": "P-1", "share_of_atoms": 0.722, "formation_energy_eV_per_atom": -3.322, "structure_is_by_analogy": true}, {"formula": "Al2O3", "space_group": "R-3c", "share_of_atoms": 0.278, "formation_energy_eV_per_atom": -3.397, "structure_is_from": "the Materials Project"}], "energy_above_that_mixture_meV_per_atom": 46}, "notes_on_the_results": {"notes": ["The lowest orders that were compared lie within 1 meV per magnetic atom of each other, so in this method the crystal would order only below about 10 K, if at all, unless other pairs of spins couple more strongly.", "Through its 6 O, La shares corners with 6 Al and 6 Np. Through its 6 O, Al shares edges with 3 Np, and corners with 6 La. Through its 6 O, Np shares edges with 3 Al, and corners with 6 La.", "The magnetic order is undecided, since the lowest states are too close to rank with confidence.", "The gap depends on the order: in r²SCAN+U and on the same k-points, another state, with opposed spins and no net moment, has a gap that is 0.09 eV wider.", "Occupations of the f shells' natural orbitals, out of 1 for each spin, with U = 1 eV on Np: Np, majority 1.00, 0.39, 0.36 × 2, 0.12 × 3 and minority 0.29, 0.25 × 2, 0.12 × 3, 0.01. These 5f orbitals are found without spin–orbit coupling, which would mix them, so the real states are combinations of them.", "The electrons with a U may settle in several states, and this is the lowest that a search found in this cell.", "The band gap is indirect, from Γ to a point near k = (0.26, 0, 0). Both edges of the gap belong to the majority spin. The least direct gap within one spin lies at a point near k = (0.19, 0, 0.01). Here k is in the reciprocal axes of the conventional cell."]}, "run_times": {"relaxation_and_ground_state": ["The learned potential PET-OMat, first guess at the structure, which DFT may not use (18 atoms): 7 s on 4 vCPUs (AMD EPYC).", "r²SCAN+U single point, 7 runs: from 8 s (18 atoms, 32 k-points, light settings) to 63 s (18 atoms, 48 k-points, spin-polarised) on 4 vCPUs (Intel Xeon), summing to 3.5 min.", "r²SCAN+U single point, 6 runs (spin-polarised): from 15 s (36 atoms, 16 k-points, light settings) to 38 s (18 atoms, 196 k-points) on 16 vCPUs, summing to 2.4 min.", "r²SCAN+U search for the lowest filling of the orbitals, 2 runs (18 atoms, 12 k-points, spin-polarised, light settings): 10 s to 4.3 min each on 4 vCPUs (Intel Xeon).", "r²SCAN+U relaxation (18 atoms, 48 k-points, spin-polarised, 6 steps): 40 s on 16 vCPUs (Intel Xeon).", "r²SCAN+U single point with band energies, 3 runs (18 atoms, 196 k-points, spin-polarised): from 18 s (bands at 37 k-points) to 38 s (bands at 21 k-points) on 16 vCPUs (Intel Xeon), summing to 94 s.", "r²SCAN+U single point with band energies (18 atoms, 32 k-points, bands at 18 k-points, spin-polarised): 54 s on 4 vCPUs (Intel Xeon).", "r²SCAN+U+SOC single point with band energies, 2 runs (18 atoms, 32 k-points): 92 s (bands at 18 k-points) and 6.8 min (with a search for the band edges over many further k-points) on 16 vCPUs (Intel Xeon).", "Together these used 4.0 vCPU-hours."]}}